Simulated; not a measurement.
{"formula": "Cs3Y3ThTe8", "space_group": "R-3m", "property": "relaxed structure and formation energy", "method": {"name": "r²SCAN+rVV10", "program": "our DFT code"}, "notes": ["A learned potential took the relaxation's first steps, and DFT finished it. No distortion of lower symmetry was looked for, except any that an order of spins or orbitals brings, so the crystal may be unstable against one.", "The values with spin–orbit coupling rest on a further run, with no atom moved. All the others leave it out. In our tests on ThN and ThTe, the coupling raised the formation energy by 0.01 eV per atom in our DFT code, but by 0.06 and 0.03 in VASP.", "The hull is built from a list of measured and predicted phases of these elements, in the same method. Most of those were relaxed by a learned potential and then loosely by DFT, which in a few left the potential's cell as it was.", "In our tests the cohesive energies of 22 transition metals missed by 0.4 eV per atom on average, and a compound carries its elements' errors in proportion.", "In our tests the cohesive energies of Th to Cm missed by up to 1 eV per atom.", "A label such as Te1 counts that element's sites, in the structure's order.", "The formation energy is relative to bcc Cs, hcp Y (ferromagnetic in r²SCAN+rVV10, unlike the real metal; the moments lower that metal by about 40 meV per Y atom), fcc Th and trigonal Te.", "Our list of phases has no other structure of this formula, so none was compared.", "Thorium has no stable isotope, so this crystal is radioactive.", "The gap in r²SCAN+rVV10 is typically 20 to 30% too narrow, by our tests.", "With spin–orbit coupling a gap in r²SCAN+rVV10 is usually too narrow, so it needn't be nearer the real one than the gap without."], "values": {"formation_energy_eV_per_atom": -1.622, "energy_above_hull_meV_per_atom": 2, "cohesive_energy_eV_per_atom": 4.4, "band_gap_eV": 1.57, "gap_is_direct": true, "least_direct_gap_eV": 1.57, "density_g_per_cm3": 5.13, "volume_Å3_per_atom": 41.43, "magnetic_order": "none", "formation_energy_with_spin_orbit_eV_per_atom": -1.616, "band_gap_with_spin_orbit_eV": 1.29, "least_direct_gap_with_spin_orbit_eV": 1.29, "dimensions_of_bonding": 3, "is_polar": false, "nearest_neighbours_Å": {"Y–Te": 3.09, "Th–Te": 3.15, "Cs–Te": 3.79}, "neighbours": {"Cs": "6 Te (4 at 3.79 and 2 at 3.80 Å)", "Y": "6 Te at 3.09 Å [YTe₆ octahedron]", "Th": "6 Te at 3.15 Å [ThTe₆ octahedron]", "Te1": "3 Y at 3.09 Å and 3 Cs at 3.80 Å", "Te2": "2 Y at 3.09 Å, 1 Th at 3.15 Å and 2 Cs at 3.79 Å"}, "lowest_mixture_of_other_formulas": [{"formula": "CsYTe2", "space_group": "P6_3/mmc", "share_of_atoms": 0.8, "formation_energy_eV_per_atom": -1.673, "structure_is_by_analogy": true}, {"formula": "ThTe2", "space_group": "Pnma", "share_of_atoms": 0.2, "formation_energy_eV_per_atom": -1.425, "structure_is_by_analogy": true}], "energy_above_that_mixture_meV_per_atom": 2}, "structure": {"cell": {"a": 8.934, "c": 26.972}, "sites": [["Cs", "9d", 0.5, 0, 0.5], ["Y", "9e", 0.5, 0, 0], ["Th", "3a", 0, 0, 0], ["Te", "6c", 0, 0, 0.2699], ["Te", "18h", 0.1639, 0.8361, 0.6021]], "relaxed_in": "r²SCAN+rVV10", "before_relaxation": {"source": "a calculated one from the Alexandria database", "space_group": "R-3m", "cell": {"a": 9.021, "c": 27.293}, "sites": [["Cs", "9d", 0.5, 0, 0.5], ["Y", "9e", 0.5, 0, 0], ["Th", "3a", 0, 0, 0], ["Te", "6c", 0, 0, 0.2704], ["Te", "18h", 0.1644, 0.8356, 0.603]]}}, "notes_on_the_results": {"notes": ["Through its 6 Te, Y shares edges with 4 Y and 2 Th. Through its 6 Te, Th shares edges with 6 Y. That count leaves out Cs.", "No moments survive from a start with parallel spins.", "The band gap is direct, at Γ."], "on_the_method": {"known_error": "On compounds with a large volume per atom in our tests, it missed measured formation enthalpies by 0.06 eV per atom and volumes by 1.7% on average. Its competing phases and elements may have used any of our builds. Put on one zero, their energies agreed within 0.13 meV per atom in nine of ten, but about one magnetic run in fifty ended in another state."}}, "run_times": {"relaxation_and_ground_state": ["The learned potential PET-MAD, first guess at the structure, which DFT may not use (15 atoms): 9 s on 4 vCPUs (Intel Xeon).", "Our DFT code, r²SCAN+rVV10 single point, 2 runs (15 atoms, 16 k-points): 11 s and 26 s (spin-polarised) on 4 vCPUs (Intel Xeon).", "Our DFT code, r²SCAN+rVV10 relaxation, 2 runs (15 atoms): 12 s (16 k-points, 7 steps) and 17 s (108 k-points, 2 steps) on 16 vCPUs.", "Our DFT code, r²SCAN+rVV10 single point with band energies (15 atoms, 16 k-points, bands at 26 k-points): 7 s on 16 vCPUs (Intel Xeon).", "Our DFT code, r²SCAN+rVV10 single point with band energies (15 atoms, 16 k-points, bands at 3 k-points): 14 s on 4 vCPUs (Intel Xeon).", "Our DFT code, r²SCAN+rVV10+SOC single point with band energies, 2 runs (15 atoms, 16 k-points): 8 s (bands at 9 k-points) and 10 s (with a search for the band edges over many further k-points) on 16 vCPUs (AMD EPYC).", "Together these used 18 vCPU-minutes."]}}